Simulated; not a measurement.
{"formula": "TlScMo2O8", "space_group": "P-3m1", "property": "Seebeck coefficient against doping and temperature", "of": {"carriers": "electrons"}, "method": {"name": "Boltzmann equation at a constant relaxation time, on r²SCAN's bands with spin–orbit coupling", "program": "The DFT code and BoltzTraP2 26.3.1", "known_error": "In our only tests with gaps over 1 eV in r²SCAN, on three oxides and TiCoSb, whose gaps reach 2.2 eV, it fell short of all 14 measured coefficients, typically by a third."}, "notes": ["BoltzTraP2 interpolated the bands from 127 k-points that symmetry leaves distinct, and misses further points near the edges by about 2 meV.", "Each mass is that of one parabolic band with as many electrons and the same conductivity or Seebeck coefficient.", "While one sign of carrier conducts, the coefficient depends on how the relaxation time changes with energy, and not on its length. The second set of values has scattering in proportion to the density of states, which in doped crystals missed measurements by more, nearly always falling short, and sometimes had the wrong sign.", "The highest power factor is sought among the dopings of 10¹⁷ to 10²¹ per cm³ that give the coefficient the carriers' own sign, and leave the Fermi level within 0.5 eV of the gap.", "Doping only moves the Fermi level in the static crystal's bands, which is crude at 10²¹ per cm³. Phonon drag and polarons are left out, and whether the crystal can be so doped or so heated isn't calculated.", "The remaining notes are on the crystal's structure and ground state.", "A real form can lie above another if it is made at high pressure or temperature. DFT can also misrank two forms, as r²SCAN puts rutile above anatase, and hcp Co above bcc.", "In a wide-gap oxide of Ti, V, Nb, Ta, Mo or W, the gap in r²SCAN is typically 0 to 15% below the measured edge of absorption, by our tests."], "caution": "Some of these results are doubtful; see the notes after them.", "structure": {"cell": {"a": 5.815, "c": 7.42}, "sites": [["Tl", "1a", 0, 0, 0], ["Sc", "1b", 0, 0, 0.5], ["Mo", "2d", "1/3", "2/3", 0.2545], ["O", "2d", "1/3", "2/3", 0.0225], ["O", "6i", 0.1658, 0.8342, 0.3311]], "relaxed_in": "r²SCAN", "starting_structure": "a calculated one from the Materials Project"}, "values": {"net_doping_per_cm3": [1e+18, 1e+19, 1e+20, 1e+21], "seebeck_coefficient_microvolt_per_K": {"300 K": [-644, -446, -253, -77], "600 K": [-718, -520, -322, -132], "900 K": [-758, -560, -362, -168]}, "seebeck_coefficient_with_scattering_by_density_of_states_microvolt_per_K": {"300 K": [-572, -376, -200, -62], "600 K": [-675, -477, -283, -98], "900 K": [-717, -518, -321, -127]}, "seebeck_coefficient_by_axis_microvolt_per_K": {"a": {"300 K": [-646, -448, -254, -76], "600 K": [-718, -519, -322, -131], "900 K": [-757, -559, -361, -167]}, "c": {"300 K": [-593, -396, -210, -89], "600 K": [-727, -529, -336, -180], "900 K": [-796, -598, -402, -217]}}, "conductivity_over_relaxation_time_1e18_per_ohm_m_s": {"300 K": [0.018, 0.18, 1.8, 17], "600 K": [0.017, 0.17, 1.7, 16], "900 K": [0.015, 0.15, 1.5, 14]}, "conductivity_over_relaxation_time_by_axis_1e18_per_ohm_m_s": {"a": {"300 K": [0.026, 0.26, 2.6, 25], "600 K": [0.024, 0.24, 2.4, 23], "900 K": [0.022, 0.22, 2.2, 20]}, "c": {"300 K": [0.0019, 0.018, 0.16, 1.2], "600 K": [0.0014, 0.014, 0.14, 1.4], "900 K": [0.0015, 0.015, 0.15, 1.5]}}, "fermi_level_above_the_conduction_band_bottom_eV": {"300 K": [-0.12, -0.06, 0.0, 0.12], "600 K": [-0.3, -0.18, -0.06, 0.1], "900 K": [-0.51, -0.33, -0.15, 0.06]}, "conductivity_mass_in_electron_masses": {"300 K": [1.6, 1.6, 1.6, 1.6], "600 K": [1.7, 1.7, 1.7, 1.8], "900 K": [1.9, 1.9, 1.9, 2.0]}, "seebeck_mass_in_electron_masses": {"300 K": [3.2, 3.2, 3.2, 2.7], "600 K": [2.8, 2.8, 2.8, 2.6], "900 K": [2.6, 2.6, 2.6, 2.4]}, "highest_power_factor_over_relaxation_time_1e10_W_per_m_K2_s": {"300 K": 15, "600 K": 29, "900 K": 39}, "doping_at_that_power_factor_per_cm3": {"300 K": 3e+20, "600 K": 6e+20, "900 K": 9e+20}, "seebeck_coefficient_at_that_power_factor_microvolt_per_K": {"300 K": -158, "600 K": -168, "900 K": -178}, "gap_of_these_bands_eV": 3.9}, "ground_state": {"method": "r²SCAN", "program": "dft", "energy_above_hull_meV_per_atom": 7, "magnetic_order": "none"}, "notes_on_the_results": {"notes": ["The bands have a gap of 3.90 eV, against a gap of 3.93 eV without spin–orbit coupling.", "Within 0.3 eV of their bottom, the conduction bands have minima at Γ (one valley) and at Γ (one valley, 0.04 eV higher).", "The values without an axis are for grains of all orientations side by side. It can conduct under 5% as well along c as it does at best, so the coefficient there is of little use.", "The remaining notes are on the crystal's structure and ground state.", "The crystal lies 7 meV per atom above another structure of this formula, one from the Materials Project in space group Pnma."]}, "run_times": {"this_property": ["r²SCAN+SOC single point with band energies, 2 runs (12 atoms, 48 k-points): 11 s (bands at 31 k-points) and 27 s (bands at 132 k-points) on 16 vCPUs (AMD EPYC).", "BoltzTraP2, band interpolation and Boltzmann transport (12 atoms, 14 bands, 127 irreducible k-points): 4 s on 4 vCPUs (AMD EPYC).", "BoltzTraP2, band interpolation and search for valleys (12 atoms, 14 bands, 127 irreducible k-points): 2 s on 4 vCPUs (AMD EPYC).", "Together these used 11 vCPU-minutes."]}}